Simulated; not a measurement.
{"formula": "MgCo4In6", "space_group": "I-42m", "property": "orbital make-up of the electronic states", "method": {"name": "r²SCAN, with Löwdin's projections of the states", "program": "our DFT code", "known_error": "In our tests on 61 crystals, our DFT code and VASP agreed within 0.05 eV on a centre and 1 point on a share nine times in ten, but another choice of orbitals often changes a share by 10 to 60% of itself, and typically moves a centre by 0.1 eV, or by 0.3 for an early metal's d and 0.7 for a metal's p."}, "notes": ["Our DFT code projects the states on free atoms' orbitals, made orthogonal by Löwdin's method, and our own script averages over energy, so counts and shares are approximate.", "A shell's centre is the mean energy of the middle 80% of its filled states, over all its element's atoms, and its marks are the means around their 10% and 90% points. Its count includes its share of the bonds, so a formally empty shell has one too.", "Energies are from the Fermi level, and states are counted down to −12 eV, or −17 for In 5s and In 5p. A shell may have gaps between its marks, so its centre is a mean and needn't be a level. Weight in a distant band can pull a mark far out, and the centre too.", "Densities of states are of both spins, and are converged to about 5%, except beside narrow peaks and in dips. Those at the Fermi level are averaged over about 0.1 eV, so beside a steep edge they take in its tail.", "The rest of the states lies in shells that aren't named, such as most elements' outer s, or in no orbital, as between the atoms. Most metals' empty p shells aren't projected on, so their neighbours' counts and shares take in part of that weight.", "These states are calculated without spin–orbit coupling, which would split In 5p.", "The remaining notes are on the crystal's structure and ground state.", "r²SCAN puts the magnetic metals Cr, Fe and Co too low in energy beside many of their compounds, so one that has been made can seem unstable, most of all where that element is among its competing phases.", "r²SCAN can give a metal moments that are too large, or that the real one lacks, and can choose the wrong order."], "caution": "The crystal's structure or ground state is in some doubt; see the notes after the results.", "values": {"filled_shells": {"Co 3d": {"electrons_per_atom": 7.8, "centre_eV": -2.47, "lower_mark_eV": -4.2, "upper_mark_eV": -0.9}, "In 5s": {"electrons_per_atom": 1.3, "centre_eV": -5.5, "lower_mark_eV": -8.5, "upper_mark_eV": -1.9}, "In 5p": {"electrons_per_atom": 2.2, "centre_eV": -3.24, "lower_mark_eV": -7.3, "upper_mark_eV": -0.7}}, "states_at_the_fermi_level_per_eV_per_atom": 0.24, "mean_states_per_eV_per_atom_in_ranges_from_the_fermi_level": {"−1.5 to 0 eV": 0.67, "−0.3 to 0 eV": 0.23, "0 to 0.3 eV": 0.64, "0 to 1.5 eV": 0.54}, "shares_at_the_fermi_level_percent": {"Co 3d": 63, "In 5p": 26, "In 5s": 5, "the rest": 6}, "states_at_the_fermi_level_per_eV_per_atom_of_its_element": {"Co 3d": 0.41, "In 5s": 0.021, "In 5p": 0.11}}, "structure": {"cell": {"a": 6.669, "c": 9.625}, "sites": [["Mg", "2a", 0, 0, 0], ["Co", "8i", 0.1539, 0.1539, 0.4396], ["In", "4c", 0, 0.5, 0], ["In", "8i", 0.1762, 0.1762, 0.7255]], "relaxed_in": "r²SCAN", "starting_structure": "a calculated one from the Alexandria database"}, "ground_state": {"method": "r²SCAN", "program": "our DFT code", "energy_above_hull_meV_per_atom": 65, "magnetic_order": "antiferromagnetic"}, "notes_on_the_results": {"notes": ["Within 1.5 eV of the Fermi level the density of states, per eV and atom and averaged over about 0.1 eV, is highest (0.94) at −0.70 eV. Within 1.5 eV of the Fermi level it is lowest (0.16) at −0.10 eV.", "The remaining notes are on the crystal's structure and ground state.", "In its magnetic order, a distortion strains the crystal by up to 0.6% and shifts atoms by up to 0.03 Å, which is averaged out in the structure that is given."]}, "run_times": {"this_property": ["Our DFT code, r²SCAN single point with density of states (22 atoms, 144 k-points, 700-point k-mesh for the density of states, spin-polarised): 4.6 min on 16 vCPUs (Intel Xeon)."]}}